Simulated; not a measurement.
{"formula": "ZrV3O9", "space_group": "Cc", "property": "band gap and magnetic moments under pressure", "method": {"name": "r²SCAN+U (U = 1 eV on V), from cells of slightly less and more volume with the shape and atoms relaxed, at 0 K", "program": "dft", "known_error": "In our tests of r²SCAN on nine mostly stiff crystals without moments, the gap's dE/d ln V was on average 1.0 eV from the measured one and its dE/dP 7 meV per GPa, though a soft crystal's error per GPa can be many times that, and those tests say nothing of a magnet's slopes."}, "notes": ["The remaining notes are on the crystal's structure and ground state.", "r²SCAN+U can choose the wrong magnetic order, or give one to a crystal that really has none.", "A U can give moments to a compound with one d electron that really has none, as it does the metal SrVO₃, and VO₂, whose ions really pair."], "caution": "Some of these results are doubtful; see the notes after them.", "values": {"gap_slope_with_pressure_meV_per_GPa": null, "gap_slope_with_log_volume_eV": null, "least_direct_gap_slope_with_log_volume_eV": null, "log_moment_slope_with_log_volume": 0.15, "hydrostatic_bulk_modulus_GPa": 33.8}, "structure": {"cell": {"a": 14.614, "b": 7.177, "c": 10.494, "beta": 126.59}, "sites": [["Zr", "4a", 0, 0.2435, 0], ["V", "4a", 0.129, 0.4064, 0.8186], ["V", "4a", 0.2542, 0.0427, 0.7554], ["V", "4a", 0.3637, 0.3983, 0.6741], ["O", "4a", 0.0266, 0.3528, 0.8423], ["O", "4a", 0.0914, 0.4563, 0.1613], ["O", "4a", 0.145, 0.0805, 0.1013], ["O", "4a", 0.2009, 0.1934, 0.822], ["O", "4a", 0.2461, 0.4896, 0.5034], ["O", "4a", 0.3241, 0.1718, 0.6957], ["O", "4a", 0.3489, 0.1059, 0.3998], ["O", "4a", 0.4028, 0.4698, 0.3316], ["O", "4a", 0.4698, 0.3779, 0.655]], "relaxed_in": "r²SCAN+U (U = 1 eV on V)", "starting_structure": "a calculated one from the Alexandria database"}, "ground_state": {"method": "r²SCAN+U", "program": "dft", "energy_above_hull_meV_per_atom": 50, "band_gap_eV": 0.6, "magnetic_order": "ferromagnetic", "kind_of_order_is_decided_in_this_method": false}, "notes_on_the_results": {"notes": ["With 2% less and more volume (steps of 0.02 in ln V), and the shape and atoms relaxed, in the same magnetic order, the pressure changes by +0.64 and −0.71 GPa, which is a bulk modulus of 33.8 GPa. Each 1% of volume changes a by 0.48%, b by 0.15% and c by 0.44%, and the angles too.", "The r²SCAN+U gap changes by +24 meV when squeezed and by −7 meV when stretched. Those make no single slope. The squeezed side alone gives a dE/d ln V of −1.18 eV and the stretched side −0.35, and neither counts as a result.", "The least direct gap changes by +19 meV when squeezed and by −7 meV when stretched. Those make no single slope. The squeezed side alone gives a dE/d ln V of −0.97 eV and the stretched side −0.34, and neither counts as a result.", "The integral of the spin density's size, which is 0.11 μB per atom, changes by −0.34% when squeezed and by +0.25% when stretched, so d ln m/d ln V is 0.15. The net moment doesn't change.", "The remaining notes are on the crystal's structure and ground state.", "The magnetic order is undecided, since the lowest states are too close to rank with confidence."]}, "run_times": {"this_property": ["r²SCAN+U relaxation in a fixed cell, 7 runs (26 atoms, 96 k-points, spin-polarised): from 1.7 min (5 steps) to 4.2 min (10 steps) on 16 vCPUs (AMD EPYC), summing to 22 min.", "r²SCAN+U single point with band energies, 3 runs (26 atoms, 96 k-points, bands at 49 k-points, spin-polarised): 46 to 61 s each on 16 vCPUs (AMD EPYC), summing to 2.6 min.", "Together these used 6.4 vCPU-hours."]}}